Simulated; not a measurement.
{"property": "adsorption energy", "adsorbate": "CO2", "adsorbate_name": "carbon dioxide", "adsorbate_formula": "CO2", "surface": "bare MgO(100)", "series": ["Adsorption of oxidants on bare MgO(100), changing the oxidant", "Adsorption of CO2 on bare oxides, changing the oxide"], "definition": "The energy of the slab with one adsorbate, less those of the relaxed clean slab and the free adsorbate, so that a negative one means binding. It has no zero-point, thermal or spin–orbit term.", "method": "Plane-wave PAW DFT, with a dipole correction and Gaussian smearing of 0.01 eV, extrapolated to none. r²SCAN+rVV10 relaxed the slabs at a cutoff of 570 eV with the Γ point. rev-vdW-DF2, RPBE-D3, HSE06-D3 and ωB97M-V are self-consistent single points on those structures, at 510 eV (570 for ωB97M-V). D3 is the dftd3 library's, with zero damping for RPBE and Becke–Johnson damping for HSE06. The free adsorbate is in a box, at Γ. The DFT code's cutoffs are the middle of a smooth edge, and its single points have its search for lower electronic states. The slab's runs have no spin, and that with the adsorbate was tested for a magnetic state.", "slab": "The slab was cut from the bulk crystal, with 3 planes, of which the lowest is held. Its back is bare and relaxed. Its cell has 48 Mg and 48 O, and one adsorbate on one side, which is 0.71 per nm².", "search": "The learned potential PET-MAD with D3 proposed poses from 80 starts and 24 further moves. DFT took a few steps in 10 trials, and went on to relax 3. The search was for the whole molecule, and didn't look for its reactions, whose products may lie much lower. Starts were put in contact, so a barrier may lie between the gas and a structure here.", "known_errors": "Against 25 measured energies of small molecules on bare MgO, TiO₂ and ZnO, r²SCAN+rVV10 passed our check. It missed them by 0.12 eV on average (20% of their mean), always binding too strongly, and changes between like cases by 0.08 eV (23%). The other methods' errors in the energies were 9% in rev-vdW-DF2, 17% in RPBE-D3, 24% in HSE06-D3 and 19% in ωB97M-V. In 76 adsorptions of molecules on silicon and, less often, its oxide and nitride, mostly weak ones, the mean differences from our values corrected to CCSD(T) were 8% (0.05 eV) for r²SCAN+rVV10, 10% for rev-vdW-DF2, 12% for ωB97M-V, 15% for RPBE-D3 and 17% for HSE06-D3. In 70 random cases, two searches that were at least as thorough as this one differed by over 0.05 eV in five (by up to 1.2 eV, or about 50%), and in a sixth only one of them found a minimum with the molecule whole. So a lower structure is missed in a few per cent or more. In 25 cases, 1.3 to 2 times the area moved the energy by 0.02 eV on average (1%), and 0.19 at most. In 27 cases on nine crystalline faces, a slab half as thick again moved it by 0.01 eV on average (1%) and 0.08 at most, but on rutile TiO₂(110) the thickness moved it by up to 0.3 eV (12%).", "adsorption_energy_eV": {"r²SCAN+rVV10": -0.8, "rev-vdW-DF2": -0.55, "RPBE-D3": -0.31, "HSE06-D3": -0.87, "ωB97M-V": -0.75}, "agreement": "The 5 functionals agree on the sign. They span 0.56 eV, or 70% of r²SCAN+rVV10's value.", "log10_of_the_desorption_rate_per_s": {"about": "Only an estimate, which takes the binding energy for the barrier. Its prefactor of 1e16 per second is assumed, and could be off by two or three powers of ten. Each 0.1 eV of error in the energy is about another, and r²SCAN+rVV10 mostly binds too strongly, so the true rate is probably higher, and may lie outside the range. A reaction may come first.", "150 °C": {"r²SCAN+rVV10": 6, "range_over_the_functionals": [6, 12]}, "300 °C": {"r²SCAN+rVV10": 9, "range_over_the_functionals": [8, 13]}}, "in_r²SCAN+rVV10": {"geometry": {"about": "A bond here is a distance within 0.4 Å of the sum of two covalent radii, or 0.3 Å with H.", "binding": "Its C is bonded to 1 O of the surface; 2 of its O are each bonded to 1 Mg of the surface.", "bonds_to_the_surface": {"adsorbate C (which had bonds to 2 O) to surface O (which had bonds to 5 Mg)": {"ang": [1.43], "bond_index_ICOBI": [0.9]}, "adsorbate O (which had bonds to 1 C) to surface Mg (which had bonds to 5 O)": {"ang": [2.14, 2.14], "bond_index_ICOBI": [0.12, 0.12]}}, "height_of_its_lowest_C_over_the_outermost_Mg_and_O_ang": 1.52, "its_most_changed_bonds_free_and_adsorbed_ang": {"C–O": [[1.16, 1.244], [1.16, 1.244]]}, "angles_free_and_adsorbed_deg": {"at its bonded C": [[180.0], [132.8]]}, "largest_move_in_the_slab_but_for_H_ang": {"Mg": 0.21}, "shortest_distance_to_its_periodic_images_ang": 10.38}, "parts_of_the_energy_eV": {"straining_the_slab": 0.73, "straining_the_adsorbate": 2.07, "joining_the_two_in_those_shapes": -3.6}, "rVV10's_term_within_the_whole_eV": -0.18, "bader_charges_e": {"net_on_the_adsorbate's_atoms": -0.42, "at_its_closest_bonds_before_and_after": {"adsorbate C (which had bonds to 2 O)": [2.34, 2.21], "surface O (which had bonds to 5 Mg)": [-1.74, -1.44], "adsorbate O (which had bonds to 1 C)": [-1.17, -1.31], "surface Mg (which had bonds to 5 O)": [1.74, 1.75]}}, "dipole_of_the_free_adsorbate_debye": 0.0, "shift_of_the_vacuum_level_on_adsorption_eV": 0.79, "vibrations": {"about": "Harmonic and unscaled. The slab is fixed but for atoms bonded to the adsorbate (unless 6.5 or more times as heavy as their partner), so some modes are partly the slab's. The zero-point change is with all of it fixed. The adsorbed list has only modes with over 12% of their kinetic energy on the adsorbate. Modes against the surface are rough, and those under 100 cm⁻¹ aren't listed.", "free_per_cm": [2416, 1361, 668, 668], "adsorbed_per_cm": [1739, 1282, 865, 818, 693, 678, 280, 277, 246, 168, 157, 147, 129], "change_of_zero_point_energy_on_adsorption_eV": 0.06}, "other_relaxed_structures": [{"binding": "Its C is bonded to 2 Mg and 1 O of the surface; 2 of its O are each bonded to 1 Mg of the surface.", "closest_bonds": ["adsorbate C (which had bonds to 2 O) to surface O (which had bonds to 5 Mg), 1.45 Å", "adsorbate O (which had bonds to 1 C) to surface Mg (which had bonds to 5 O), 2.11 Å"], "energy_from_the_same_zero_eV": -0.56}, {"binding": "Its O is near enough to the surface's Mg for a long or partial bond.", "closest_bonds": ["adsorbate O (which had bonds to 1 C) to surface Mg (which had bonds to 5 O), 2.54 Å"], "energy_from_the_same_zero_eV": -0.4}], "structure": {"about": "In Å, from the slab's nearest atom, with z along the outward normal.", "cell_ang": [[11.866, 0.0, 0.0], [0.0, 11.866, 0.0], [0.0, 0.0, 21.0]], "adsorbate": ["O 0.81 -0.81 1.93", "C 0.00 0.00 1.43", "O -0.80 0.81 1.93"], "nearest_atoms_of_the_slab": ["O 0.00 0.00 0.00", "Mg 1.55 -1.55 0.07", "Mg -1.55 1.55 0.07", "Mg -1.58 -1.58 -0.14", "Mg 1.58 1.58 -0.14", "O -0.03 -2.97 -0.09", "O 0.03 2.97 -0.09", "O 2.97 0.03 -0.09", "O -2.97 -0.03 -0.09", "O 2.98 -2.98 -0.06", "O -2.98 2.98 -0.06", "Mg 0.00 0.00 -2.23"]}}, "orbital_levels_from_the_vacuum_eV": {"about": "A thin slab's edges differ from a thick crystal's, and may be those of either face. An empty level within 1.2 eV of the vacuum is left out.", "r²SCAN+rVV10": {"clean_slab_over_the_whole_zone": {"highest_filled": -5.45, "lowest_empty": -1.36}, "free_adsorbate": {"highest_filled": -9.39}, "with_the_adsorbate_on_the_mesh": {"highest_filled": -6.24, "lowest_empty": -2.05, "shares_of_those_on_the_adsorbate": [0.0, 0.01]}}, "HSE06": {"clean_slab_over_the_whole_zone": {"highest_filled": -6.1, "lowest_empty": -1.22}, "free_adsorbate": {"highest_filled": -10.29}, "with_the_adsorbate_on_the_mesh": {"highest_filled": -6.93, "lowest_empty": -1.94, "shares_of_those_on_the_adsorbate": [0.0, 0.01]}}}, "runs_below": "They are those on the slab with its adsorbate, and any that ran out of memory. The references' had like inputs, and are left out with their warnings. The first steps were stopped after six on purpose, which the DFT code can call a failure.", "run_times": ["search for poses with the learned potential PET-MAD-S 1.6.0 and D3 (99 atoms): 368 s on 16 vCPUs (Intel Xeon).", "r²SCAN+rVV10 first steps from several poses in the DFT code, 3 runs (99 atoms): 98 to 185 s each on 8 vCPUs (AMD EPYC).", "r²SCAN+rVV10 forces at displaced structures, for vibrations, in the DFT code (99 atoms): 549 s on 8 vCPUs (AMD EPYC).", "r²SCAN+rVV10 single point, 3 runs (99 atoms): 65 to 118 s each on 8 vCPUs (AMD EPYC).", "rev-vdW-DF2 and RPBE single points (99 atoms): 34 s on 8 vCPUs (AMD EPYC).", "HSE06 single point (99 atoms): 261 s on 8 vCPUs (AMD EPYC).", "ωB97M-V single point (99 atoms): 645 s on 8 vCPUs (AMD EPYC)."]}